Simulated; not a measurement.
{"formula": "Th(BH4)3", "space_group": "Fm-3c", "property": "Bader charges", "method": {"name": "r²SCAN, with Bader's analysis of the density", "program": "our DFT code", "known_error": "In our tests on over 100 crystals, our DFT code's and VASP's mean charges of an element differed by 0.01 e in the median, and by about 0.3 e at most, in perchlorates, where our DFT code's match a calculation with all the electrons."}, "notes": ["A Bader charge is not an oxidation state: in a salt it's usually smaller, and in an alloy it also counts how the atoms share the space.", "Our own script averages the atoms' charges, and gives any maximum of the density on a bond between two like atoms of a non-metal or metalloid to those atoms.", "Electrons between the atoms, as in an electride, count as an atom's unless the density has a maximum there.", "The values leave out spin–orbit coupling."], "caution": "The crystal's structure or ground state is in some doubt; see the notes after the results.", "structure": {"cell": {"a": 11.477}, "sites": [["Th", "8b", 0, 0, 0], ["B", "24c", 0.25, 0, 0], ["H", "96i", 0, 0.0888, 0.19]], "relaxed_in": "r²SCAN", "starting_structure": "a calculated one from the Alexandria database"}, "values": {"mean_charges_e": {"Th": 2.28, "B": 1.76, "H": -0.63}, "mean_basin_volumes_Å3": {"Th": 20.8, "B": 3.7, "H": 9.8}}, "ground_state": {"method": "r²SCAN", "program": "our DFT code", "energy_above_hull_meV_per_atom": 52, "magnetic_order": "ferromagnetic"}, "notes_on_the_results": {"notes": ["The basins leave out 21% of the cell, where the density is under 0.001 electrons per bohr³.", "The remaining notes are on the crystal's structure and ground state.", "DFT often gives a metal weak moments that the real one lacks, so this one's may not be real.", "The ground state's Fermi level lies about 0.5 eV above a gap of about 5.2 eV, with 2 electrons between them for every 32 atoms."]}, "run_times": {"this_property": ["Our DFT code, r²SCAN single point with Bader charges (32 atoms, 6×6×6 k-mesh, spin-polarised): 31 s on 16 vCPUs (Intel Xeon)."]}}